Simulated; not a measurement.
{"reaction": "Mo(NMe2)5 → MoH(NMe2)4 + MeN=CH2", "what": "β-Hydride elimination from NMe2 in pentakis(dimethylamido)molybdenum, in the gas", "ligands": {"NMe2": "dimethylamido"}, "about": "Each species is calculated as one uncharged molecule in vacuum, in its lowest form found, whatever its form in a real solid, liquid or vapour. Molecules are chosen to fill series, and some have never been made.", "series": ["β-Hydride elimination from NMe2 in M(NMe2)5, in the gas", "β-Hydride elimination from X in MoX5, in the gas"], "method": {"program": "The DFT code, in Gaussian basis sets, with all electrons and scalar relativity (X2C).", "structures": "Shapes, conformers and spins were searched with the learned potential OrbMol-v2. The lowest few of each spin were then relaxed in PBE0-D3(BJ), which also gave the harmonic vibrations. That used x2c-TZVPPall on C and H, and the energies' basis on other atoms.", "energies": "Single points on those structures, each with a search for lower electronic states, in x2c-TZVPPall (quadruple zeta from K on) with added diffuse functions, and with no counterpoise correction. Open shells are unrestricted, and so is a singlet where that lowers it. Each species has the spin that is lowest in ωB97M-V, which is the main method. ωB97M(2) is a double hybrid. Its second-order term can fail badly for a partly filled d shell, above all in the first row.", "thermal_terms": "An ideal gas at 1 bar, of rigid rotors with PBE0-D3(BJ)'s unscaled harmonic vibrations. The entropy of modes under about 100 cm⁻¹ is damped by Grimme's formula. Only one conformer counts, so entropies and free energies of floppy molecules are rough. All the methods share these terms, and the spin–orbit shift.", "charges_and_bond_orders": "Intrinsic charges and spin populations come from the DFT code's own form of intrinsic atomic orbitals, and bond orders are Wiberg–Mayer indices in similar orbitals.", "spin_orbit_coupling": "Its shift is that of self-consistent two-component PBE0, in a triple-zeta basis with spin–orbit core potentials on heavy atoms. A light degenerate radical has its first-order lowering instead, and a free F, Cl or Br atom has its hydride's shift plus that lowering (an atom's from the DFT code's built-in PBE atom)."}, "check_against_measurements": "This kind of step is unchecked, as the check had no such case. On 16 measured enthalpies of reductive elimination (of H2, CH4, SiH4 or a halogen, mostly from groups 13 and 14), ωB97M-V is off by a mean of 11 kJ/mol (3.7%), and passes the marks that were set beforehand.", "check_of_the_search": "Of 139 random reactions that were searched again, with 2.5 times the effort and other random starts, 0 of 263 species and 2 of 32 saddles came out over 4 kJ/mol lower. The largest fall in a barrier was 41 kJ/mol (13%). The reaction enthalpies moved by a mean of 0.1 kJ/mol (0.04%). That leaves out 1 whose repeat hadn't ended.", "products_less_reactants": {"enthalpy_at_298_K_kJ_per_mol": {"ωB97M-V": 114.6, "PBE0-D3(BJ)": 130.3, "r²SCAN-D4": 136.0, "ωB97M(2)": 132.7}, "agreement": "The 4 values agree on its sign. They span 21 kJ/mol, or 19% of ωB97M-V's.", "its_parts_kJ_per_mol": {"ωB97M-V electronic energy": 131.1, "spin–orbit shift": 0.0, "PBE0-D3(BJ) zero-point energy": -18.7, "heating to 298 K": 2.2}, "PBE0-D3(BJ)_entropy_at_298_K_J_per_mol_K": 198, "ωB97M-V_Gibbs_energy_at_1_bar_kJ_per_mol": {"298 K": 56, "500 K": 15, "700 K": -24}, "D3(BJ)_dispersion's_part_of_PBE0's_value_kJ_per_mol": 30.5}, "barrier": {"path": "One step, in the reactant's spin, in which a hydrogen moves from the ligand's β carbon to the centre, through a four-membered ring. No other mechanism was searched, and one may be faster.", "search": "It's the lowest found in 48 tries with the learned potential OrbMol-v2, refined in PBE0-D3(BJ). It was followed downhill to both sides in PBE0-D3(BJ) too.", "check_against_measurements": "This reaction counts as unchecked, as the check had too few cases like it. A check on 9 measured activation energies (of β-hydride elimination from alkyls of B, Al and Ga, and of the decay of SiH4, Si2H6 and GeH4) missed its marks, as only 5 gave a saddle in PBE0. With ωB97M-V added for such saddles, 9 of the same cases give one, and ωB97M-V is off by a mean of 10 kJ/mol (6.3%), and most on Si2H6, whose saddle lies under its products. Its changes between like molecules are 83% off, and too few are clear for a verdict.", "from_the_separate_reactants_to_the_saddle_without_tunnelling": {"enthalpy_at_298_K_kJ_per_mol": {"ωB97M-V": 117.7, "PBE0-D3(BJ)": 135.6, "r²SCAN-D4": 124.1, "ωB97M(2)": 126.6}, "agreement": "The 4 values agree on its sign. They span 18 kJ/mol, or 15% of ωB97M-V's.", "its_parts_kJ_per_mol": {"ωB97M-V electronic energy": 132.2, "spin–orbit shift": 0.0, "PBE0-D3(BJ) zero-point energy": -13.7, "heating to 298 K": -0.9}, "PBE0-D3(BJ)_entropy_at_298_K_J_per_mol_K": -1, "ωB97M-V_Gibbs_energy_at_1_bar_kJ_per_mol": {"298 K": 118, "500 K": 118, "700 K": 117}, "D3(BJ)_dispersion's_part_of_PBE0's_value_kJ_per_mol": 4.0}, "saddle_in_PBE0-D3(BJ)": {"imaginary_wavenumber_cm⁻¹": 132, "breaking": [{"bond": "C–H", "length_Å": 2.012, "order": 0.14}, {"bond": "Mo–N", "length_Å": 2.52, "order": 0.21}], "forming": [{"bond": "Mo–H", "length_Å": 1.785, "order": 0.56}], "moving_hydrogen's_intrinsic_charge_e": -0.27, "centre's_intrinsic_charge_e": 1.32, "atoms_Å": "Mo 0.000 0.000 0.000; C -1.844 -1.444 1.478; N -1.108 -2.151 0.704; C -0.282 -3.157 1.337; H -1.837 -1.566 2.566; H -2.616 -0.814 1.057; H -0.878 0.320 1.521; H 0.641 -3.293 0.780; H -0.818 -4.111 1.318; H -0.036 -2.917 2.378; C -2.630 1.382 -0.511; N -1.748 0.316 -0.911; C -2.426 -0.619 -1.769; H -2.092 2.135 0.063; H -3.467 1.022 0.112; H -3.082 1.867 -1.388; H -2.895 -0.093 -2.613; H -1.732 -1.353 -2.168; H -3.229 -1.162 -1.247; C 0.615 -2.430 -1.876; N 0.941 -1.128 -1.362; C 2.252 -0.730 -1.821; H 1.371 -3.181 -1.594; H -0.351 -2.765 -1.505; H 0.587 -2.418 -2.975; H 3.029 -1.464 -1.559; H 2.546 0.230 -1.397; H 2.260 -0.640 -2.916; C 1.567 2.555 0.307; N 0.612 1.779 -0.446; C 0.328 2.420 -1.711; H 1.788 2.090 1.261; H 1.183 3.567 0.487; H 2.509 2.661 -0.250; H -0.430 1.865 -2.257; H 1.235 2.473 -2.328; H -0.019 3.449 -1.554; C 1.395 0.146 2.737; N 1.391 -0.426 1.412; C 2.419 -1.437 1.360; H 2.400 0.499 3.013; H 1.107 -0.599 3.498; H 0.697 0.978 2.813; H 2.313 -2.174 2.171; H 2.405 -1.971 0.414; H 3.413 -0.983 1.483"}}, "rates": {"method": "Transition-state theory for this one path, with no tunnelling or recrossing. It's capped where the step or its reverse would outrun the collisions of hard spheres 5 Å across. It's the forward rate alone, in the high-pressure limit, so a small molecule at a reactor's pressure can be far slower, and a surface far faster. The rates aren't checked against measurements, and an error of 10 kJ/mol changes one 8-fold at 300 °C. The methods share their entropies, whose error can be tenfold too, and isn't in the spread.", "200 °C": {"log10_of_the_rate_per_s": {"ωB97M-V": 0.0, "PBE0-D3(BJ)": -2.0, "r²SCAN-D4": -0.7, "ωB97M(2)": -1.0}, "spread_across_methods_in_powers_of_ten": 2.0, "in_ωB97M-V": {"set_by": "the saddle", "ΔH_kJ_per_mol": 117, "log10_of_the_prefactor_of_exp(−ΔH/RT)_per_s": 12.9}}, "300 °C": {"log10_of_the_rate_per_s": {"ωB97M-V": 2.4, "PBE0-D3(BJ)": 0.7, "r²SCAN-D4": 1.8, "ωB97M(2)": 1.6}, "spread_across_methods_in_powers_of_ten": 1.6, "in_ωB97M-V": {"set_by": "the saddle", "ΔH_kJ_per_mol": 117, "log10_of_the_prefactor_of_exp(−ΔH/RT)_per_s": 13.0}}, "400 °C": {"log10_of_the_rate_per_s": {"ωB97M-V": 4.0, "PBE0-D3(BJ)": 2.6, "r²SCAN-D4": 3.5, "ωB97M(2)": 3.3}, "spread_across_methods_in_powers_of_ten": 1.4, "in_ωB97M-V": {"set_by": "the saddle", "ΔH_kJ_per_mol": 117, "log10_of_the_prefactor_of_exp(−ΔH/RT)_per_s": 13.1}}}, "species": [{"species": "Mo(NMe2)5", "name": "pentakis(dimethylamido)molybdenum", "formula": "C10H30MoN5", "spin": "doublet", "⟨S²⟩_in_ωB97M-V": 0.757, "starts_relaxed": {"by the learned potential": 40, "by DFT, until clearly higher": 1}, "in_PBE0-D3(BJ)": {"bonds_to_the_centre": [{"ligand": "NMe2", "count": 4, "distances_Å": {"Mo–N": 2.004}, "bond_order": 0.84, "relaxed_force_constant_N_per_m": 250, "ligand's_intrinsic_charge_e": -0.29}, {"ligand": "NMe2", "count": 1, "distances_Å": {"Mo–N": 1.948}, "bond_order": 1.01, "relaxed_force_constant_N_per_m": 304, "ligand's_intrinsic_charge_e": -0.21}], "angles_degrees": {"N–Mo–N": [88, 89, 95, 107, 146, 170]}, "centre's_charge_e": {"intrinsic": 1.41, "Bader": 2.23}, "centre's_intrinsic_spin_population": 0.93, "dipole_moment_D": 0.29, "highest_filled_level_eV": -4.56, "orbital_gap_eV": 3.06, "zero_point_energy_kJ_per_mol": 1078.7, "entropy_at_298_K_J_per_mol_K": 666, "strongest_harmonic_infrared_bands_[cm⁻¹,km/mol]": [[975, 314], [988, 457], [2971, 744], [2976, 445], [3008, 334]], "atoms_Å": "Mo 0.000 0.000 0.000; C -1.821 -2.329 0.998; N -0.532 -1.840 0.590; C 0.470 -2.863 0.765; H -1.786 -2.736 2.020; H -2.172 -3.148 0.350; H -2.562 -1.533 0.983; H 1.454 -2.503 0.455; H 0.241 -3.760 0.173; H 0.546 -3.192 1.812; C -2.369 1.819 0.228; N -1.823 0.608 -0.323; C -2.770 -0.106 -1.137; H -1.613 2.369 0.785; H -3.196 1.593 0.916; H -2.771 2.481 -0.554; H -3.045 0.487 -2.020; H -2.350 -1.048 -1.486; H -3.699 -0.324 -0.590; C 0.356 -2.112 -2.212; N 0.678 -0.788 -1.724; C 1.552 -0.170 -2.695; H 1.239 -2.768 -2.246; H -0.406 -2.587 -1.602; H -0.024 -2.046 -3.240; H 2.518 -0.693 -2.763; H 1.739 0.869 -2.456; H 1.102 -0.213 -3.697; C 2.264 1.947 -0.282; N 0.859 1.731 -0.531; C 0.305 2.841 -1.258; H 2.695 1.111 0.272; H 2.436 2.860 0.305; H 2.835 2.065 -1.214; H -0.721 2.638 -1.555; H 0.884 3.047 -2.170; H 0.322 3.769 -0.664; C 0.814 1.722 2.420; N 0.435 0.417 1.921; C 0.431 -0.490 3.046; H 1.849 1.738 2.792; H 0.171 1.996 3.267; H 0.708 2.486 1.656; H -0.194 -0.091 3.857; H 0.043 -1.462 2.770; H 1.440 -0.622 3.463"}}, {"species": "MoH(NMe2)4", "name": "tetrakis(dimethylamido)hydridomolybdenum", "formula": "C8H25MoN4", "spin": "doublet", "⟨S²⟩_in_ωB97M-V": 0.756, "starts_relaxed": {"by the learned potential": 32, "by DFT, until clearly higher": 2}, "in_PBE0-D3(BJ)": {"bonds_to_the_centre": [{"ligand": "H", "count": 1, "distances_Å": {"Mo–H": 1.7}, "bond_order": 0.77, "relaxed_force_constant_N_per_m": 185, "ligand's_intrinsic_charge_e": -0.23}, {"ligand": "NMe2", "count": 2, "distances_Å": {"Mo–N": 1.985}, "bond_order": 0.92, "relaxed_force_constant_N_per_m": 270, "ligand's_intrinsic_charge_e": -0.28}, {"ligand": "NMe2", "count": 1, "distances_Å": {"Mo–N": 1.925}, "bond_order": 1.01, "relaxed_force_constant_N_per_m": 360, "ligand's_intrinsic_charge_e": -0.2}, {"ligand": "NMe2", "count": 1, "distances_Å": {"Mo–N": 2.0}, "bond_order": 0.84, "relaxed_force_constant_N_per_m": 245, "ligand's_intrinsic_charge_e": -0.33}], "angles_degrees": {"H–Mo–N": [77, 78, 107, 138], "N–Mo–N": [90, 92, 104, 107, 115, 145]}, "centre's_charge_e": {"intrinsic": 1.27, "Bader": 2.07}, "centre's_intrinsic_spin_population": 0.91, "dipole_moment_D": 1.42, "highest_filled_level_eV": -4.45, "orbital_gap_eV": 3.44, "zero_point_energy_kJ_per_mol": 880.8, "entropy_at_298_K_J_per_mol_K": 604, "strongest_harmonic_infrared_bands_[cm⁻¹,km/mol]": [[985, 372], [1864, 231], [2951, 292], [2971, 322], [2982, 348]], "atoms_Å": "Mo 0.000 0.000 0.000; H -0.990 0.923 1.029; C 1.239 -1.922 1.978; N 0.456 -0.719 1.793; C 0.115 -0.177 3.088; H 1.555 -2.337 1.024; H 2.140 -1.697 2.568; H 0.687 -2.693 2.535; H -0.486 0.722 2.986; H -0.442 -0.908 3.692; H 1.023 0.075 3.656; C -2.437 -0.314 -1.867; N -1.468 0.535 -1.213; C -1.988 1.885 -1.154; H -2.108 -1.347 -1.888; H -3.409 -0.274 -1.354; H -2.608 0.021 -2.899; H -1.277 2.558 -0.675; H -2.183 2.257 -2.169; H -2.933 1.936 -0.596; C 2.802 1.012 0.223; N 1.523 1.088 -0.449; C 1.598 1.881 -1.656; H 3.560 0.538 -0.416; H 3.160 2.021 0.467; H 2.718 0.444 1.146; H 1.922 2.903 -1.422; H 2.325 1.458 -2.362; H 0.630 1.928 -2.149; C 0.368 -1.983 -2.191; N -0.003 -1.829 -0.809; C -0.610 -3.017 -0.280; H 1.153 -2.744 -2.303; H -0.474 -2.296 -2.829; H 0.756 -1.046 -2.598; H -1.498 -3.314 -0.863; H 0.080 -3.875 -0.301; H -0.929 -2.867 0.751"}}, {"species": "MeN=CH2", "name": "N-methylmethanimine", "formula": "C2H5N", "smiles": "C=NC", "spin": "singlet"}], "run_times": ["search over shapes, conformers and spins, with the learned potential OrbMol-v2, 3 runs (8 to 46 atoms): 23 to 768 s each on 4 vCPUs (AMD EPYC).", "PBE0-D3(BJ) relaxations and vibrations, in the DFT code, 2 runs (38 to 46 atoms): 1,943 to 7,811 s each on 16 vCPUs (AMD EPYC).", "single points in four functionals, with PBE0's charges and bond orders, in the DFT code, 3 runs (38 to 46 atoms): 542 to 1,215 s each on 16 vCPUs (AMD EPYC).", "PBE0-D3(BJ) relaxations and vibrations, in the DFT code (8 atoms): 34 s on 4 vCPUs (AMD EPYC).", "single points in four functionals, with PBE0's charges and bond orders, in the DFT code (8 atoms): 23 s on 4 vCPUs (AMD EPYC).", "PBE0 single points without and with spin–orbit coupling, in the DFT code, 3 runs (38 to 46 atoms): 234 to 375 s each on 16 vCPUs (AMD EPYC).", "PBE0 single points without and with spin–orbit coupling, in the DFT code (8 atoms): 4 s on 4 vCPUs (AMD EPYC).", "search for the saddle point, with the learned potential OrbMol-v2 (46 atoms): 3,110 s on 4 vCPUs (AMD EPYC).", "PBE0-D3(BJ) saddle search and vibrations, in the DFT code (46 atoms): 8,553 s on 16 vCPUs (AMD EPYC)."]}